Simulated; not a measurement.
{"formula": "AgMn2Se4", "space_group": "P2/m", "property": "relaxed structure and formation energy", "method": {"name": "r²SCAN", "program": "dft", "known_error": "On magnetic metals in our tests, it missed measured formation enthalpies by 0.08 eV per atom and volumes by 2% on average. Its competing phases and elements may have used any of our builds. Put on one zero, their energies agreed within 0.13 meV per atom in nine of ten, but about one magnetic run in fifty ended in another state."}, "notes": ["A learned potential took the relaxation's first steps, and DFT finished it. No distortion of lower symmetry was looked for, except any that an order of spins or orbitals brings, so the crystal may be unstable against one.", "The hull is built from a list of measured and predicted phases of these elements, in the same method. Most of those were relaxed by a learned potential and then loosely by DFT, which in a few left the potential's cell as it was.", "In our tests the cohesive energies of 22 transition metals missed by 0.4 eV per atom on average, and a compound carries its elements' errors in proportion.", "The states at the Fermi level are averaged over about 0.1 eV.", "A label such as Mn1 counts that element's sites, in the structure's order.", "The formation energy is relative to fcc Ag, antiferromagnetic δ-Mn (lower in r²SCAN than its usual form) and trigonal Se.", "Without a U, r²SCAN can turn an insulating sulfide or selenide with moments into a metal, as r²SCAN did GaV₄S₈ in our tests, though most such metals had no gap in HSE06 either.", "r²SCAN can give a metal moments that are too large, or that the real one lacks, and can choose the wrong order."], "values": {"formation_energy_eV_per_atom": -0.577, "energy_above_hull_meV_per_atom": 21, "cohesive_energy_eV_per_atom": 3.35, "band_gap_eV": 0.0, "states_at_fermi_level_per_eV_per_atom": 0.31, "unenhanced_sommerfeld_coefficient_mJ_per_K2_per_mol_of_atoms": 0.73, "density_g_per_cm3": 5.81, "volume_Å3_per_atom": 21.78, "magnetic_order": "ferromagnetic", "kind_of_order_is_decided_in_this_method": true, "net_moment_μB_per_formula_unit": 7.0, "dimensions_of_bonding": 3, "is_polar": false, "nearest_neighbours_Å": {"Mn–Se": 2.53, "Ag–Se": 2.75}, "neighbours": {"Ag": "6 Se (2 at 2.75 and 4 at 2.82 Å) [AgSe₆ octahedron, angles 82 to 98°]", "Mn1": "6 Se (2 at 2.53 and 4 at 2.58 Å) [MnSe₆ octahedron]", "Mn2": "6 Se (4 at 2.54 and 2 at 2.57 Å) [MnSe₆ octahedron, angles 86 to 94°]", "Se1": "3 Mn (1 at 2.53 and 2 at 2.54 Å) and 1 Ag at 2.75 Å", "Se2": "3 Mn (1 at 2.57 and 2 at 2.58 Å) and 2 Ag at 2.82 Å"}, "shortest_distances_of_other_pairs_Å": {"Ag–Mn": 3.24, "Mn–Mn": 3.68, "Ag–Ag": 3.7}, "lowest_mixture_of_other_formulas": [{"formula": "MnSe2", "space_group": "P-3m1", "share_of_atoms": 0.643, "formation_energy_eV_per_atom": -0.675, "structure_is_by_analogy": true}, {"formula": "Ag2Se", "space_group": "P2_12_12_1", "share_of_atoms": 0.214, "formation_energy_eV_per_atom": -0.132, "structure_is_from": "the Materials Project"}, {"formula": "MnSe", "space_group": "F-43m", "share_of_atoms": 0.143, "formation_energy_eV_per_atom": -0.94, "structure_is_from": "the Materials Project"}], "energy_above_that_mixture_meV_per_atom": 19}, "structure": {"cell": {"a": 6.356, "b": 3.699, "c": 6.489, "beta": 91.78}, "sites": [["Ag", "1a", 0, 0, 0], ["Mn", "1c", 0, 0, 0.5], ["Mn", "1h", 0.5, 0.5, 0.5], ["Se", "2m", 0.3264, 0, 0.2877], ["Se", "2n", 0.1732, 0.5, 0.7233]], "relaxed_in": "r²SCAN", "before_relaxation": {"source": "a calculated one from the Alexandria database", "space_group": "P2/m", "cell": {"a": 6.321, "b": 3.681, "c": 6.607, "beta": 92.12}, "sites": [["Ag", "1a", 0, 0, 0], ["Mn", "1c", 0, 0, 0.5], ["Mn", "1h", 0.5, 0.5, 0.5], ["Se", "2m", 0.3255, 0, 0.2909], ["Se", "2n", 0.1741, 0.5, 0.7184]]}}, "notes_on_the_results": {"notes": ["Through its 6 Se, Ag shares faces with 2 Mn, edges with 2 Ag, and corners with 12 Mn. Through its 6 Se, Mn1 shares faces with 2 Ag, edges with 6 Mn, and corners with 4 Ag. Through its 6 Se, Mn2 shares edges with 6 Mn, and corners with 8 Ag.", "The crystal lies 21 meV per atom above another structure of this formula, one from Alexandria in space group Fd-3m. That structure has a formation energy of −0.598 eV per atom and 22.2 Å³ per atom, and is listed with 14 atoms in its primitive cell. On its own mesh of k-points, that structure's gap is zero in r²SCAN (a full calculation may find another magnetic order, and a gap that differs by about 1 eV).", "The MnSe₂ in the mixture lies 46 meV per atom below a measured form, which is in space group Pa-3 (COD 1010097).", "The MnSe in the mixture lies 40 meV per atom below its usual form, which is in space group Fm-3m (COD 1541251)."]}, "run_times": {"relaxation_and_ground_state": ["The learned potential PET-OMat, first guess at the structure, which DFT may not use (7 atoms): 9 s on 4 vCPUs (AMD EPYC).", "r²SCAN single point (7 atoms, 60 k-points, spin-polarised): 26 s on 4 vCPUs (Intel Xeon).", "r²SCAN single point, 19 runs (spin-polarised): from 5 s (7 atoms, 288 k-points, light settings) to 64 s (28 atoms, 72 k-points, light settings) on 16 vCPUs, summing to 8.2 min.", "r²SCAN relaxation, 4 runs (spin-polarised): from 20 s (7 atoms, 240 k-points, 5 steps) to 74 s (28 atoms, 60 k-points, 6 steps) on 16 vCPUs, summing to 2.6 min.", "r²SCAN single point with band energies, 2 runs (7 atoms, 560 k-points, spin-polarised): 25 s (bands at 21 k-points) and 28 s (bands at 404 k-points) on 16 vCPUs.", "Together these used 3.2 vCPU-hours."]}}